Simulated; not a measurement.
{"formula": "PbTm2S4", "space_group": "Pnma", "property": "orbital make-up of the electronic states", "method": {"name": "r²SCAN, with Löwdin's projections of the states", "program": "our DFT code", "known_error": "In our tests on 61 crystals, our DFT code and VASP agreed within 0.05 eV on a centre and 1 point on a share nine times in ten, but another choice of orbitals often changes a share by 10 to 60% of itself, and typically moves a centre by 0.1 eV, or by 0.3 for an early metal's d and 0.7 for a metal's p."}, "notes": ["Our DFT code projects the states on free atoms' orbitals, made orthogonal by Löwdin's method, and our own script averages over energy, so counts and shares are approximate.", "A shell's centre is the mean energy of the middle 80% of its filled states, over all its element's atoms, and its marks are the means around their 10% and 90% points. Its count includes its share of the bonds, so a formally empty shell has one too.", "Energies are from the valence-band top, and states are counted down to −17 eV. A shell may have gaps between its marks, so its centre is a mean and needn't be a level. Weight in a distant band can pull a mark far out, and the centre too.", "The shares of the highest filled and the lowest empty state are means over any states that are degenerate with them. Those within 0.3 eV can differ, since a flatter band nearby can outweigh that state.", "The rest of the states lies in shells that aren't named, such as most elements' outer s, or in no orbital, as between the atoms. Most metals' empty p shells aren't projected on, so their neighbours' counts and shares take in part of that weight.", "The d shell of Tm is wide enough to take in part of the neighbours' states, so its weight in the filled states can be too high.", "These states are calculated without spin–orbit coupling, which would split Pb 6p.", "The remaining notes are on the crystal's structure and ground state.", "Tm is calculated as trivalent, with its 4f electrons held in the core, so their moment and levels are left out. Its PAW file is pslibrary's, regenerated with an added f projector that was set by agreement with VASP.", "Tm's empty 4f level may really lie below the conduction band, and narrow the gap.", "The gap in r²SCAN is usually too narrow, unless a real 4f level lies inside it.", "With spin–orbit coupling a gap in r²SCAN is usually too narrow, so it needn't be nearer the real one than the gap without.", "The ground state's values with spin–orbit coupling are our DFT code's without it, plus the changes that VASP finds in r²SCAN, since our DFT code can't add it with our PAW files that hold 4f electrons in the core."], "caution": "The crystal's structure or ground state is in some doubt; see the notes after the results.", "values": {"filled_shells": {"Pb 6s": {"electrons_per_atom": 2.0, "centre_eV": -6.67, "lower_mark_eV": -8.4, "upper_mark_eV": -1.3}, "Pb 6p": {"electrons_per_atom": 1.4, "centre_eV": null, "lower_mark_eV": null, "upper_mark_eV": -1.4}, "Tm 5d": {"electrons_per_atom": 1.8, "centre_eV": null, "lower_mark_eV": null, "upper_mark_eV": -1.0}, "S 3p": {"electrons_per_atom": 4.8, "centre_eV": -1.8, "lower_mark_eV": -3.4, "upper_mark_eV": -0.6}}, "shares_within_0.3_eV_of_the_valence_band_top_percent": {"S 3p": 89, "Pb 6s": 4, "Tm 5d": 3, "Pb 6p": 1, "the rest": 2}, "shares_within_0.3_eV_of_the_conduction_band_bottom_percent": {"Tm 5d": 45, "Pb 6p": 34, "S 3p": 10, "the rest": 11}, "shares_of_the_highest_filled_state_percent": {"S 3p": 95, "Tm 5d": 2, "Pb 6s": 1, "the rest": 2}, "shares_of_the_lowest_empty_state_percent": {"Tm 5d": 42, "Pb 6p": 39, "S 3p": 9, "the rest": 10}}, "structure": {"cell": {"a": 11.952, "b": 3.919, "c": 14.238}, "sites": [["Pb", "4c", 0.2268, 0.25, 0.1634], ["Tm", "4c", 0.0599, 0.25, 0.3903], ["Tm", "4c", 0.0838, 0.25, 0.8997], ["S", "4c", 0.0882, 0.25, 0.576], ["S", "4c", 0.2948, 0.25, 0.832], ["S", "4c", 0.3742, 0.25, 0.5274], ["S", "4c", 0.4806, 0.25, 0.2871]], "relaxed_in": "r²SCAN", "starting_structure": "a calculated one from the Materials Project"}, "ground_state": {"method": "r²SCAN", "program": "our DFT code", "energy_above_hull_meV_per_atom": 0, "magnetic_order_without_4f_moments": "none"}, "notes_on_the_results": {"notes": ["Part of Pb 6p lies far down, among the s bands, which pull its lower mark down to −11.7 eV, and can pull its centre too, which comes out at −3.85 eV, so neither is given as a value.", "Part of Tm 5d lies far down, among the s bands, which pull its lower mark down to −11.6 eV, and can pull its centre too, which comes out at −3.50 eV, so neither is given as a value.", "The remaining notes are on the crystal's structure and ground state.", "The ground state's band edges weren't searched for again with spin–orbit coupling, so its gap with that may be too wide."]}, "run_times": {"this_property": ["Our DFT code, r²SCAN single point with density of states (28 atoms, 63 k-points, 280-point k-mesh for the density of states): 74 s on 16 vCPUs (AMD EPYC)."]}}